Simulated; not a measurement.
{"formula": "ZnGa2TeO6", "space_group": "C2/c", "property": "infrared spectrum", "method": {"name": "r²SCAN, from the harmonic vibrations at Γ and the Born charges", "program": "dft", "known_error": "In our tests of r²SCAN on 200 measured infrared and Raman lines of 41 crystals, half of the frequencies were within 1.6% and nine in ten within 7%, soft ones worst, but no intensity was compared with a measurement."}, "notes": ["By symmetry, the optical modes are 14Ag + 16Bg, seen in Raman spectra alone; and 13Au + 14Bu, seen in infrared spectra alone.", "Only a few kinds of bond are examined in naming a mode's motion, so it may also stretch others.", "The lines are at their harmonic, transverse frequencies. Stability away from Γ wasn't calculated. Intensities are areas, averaged over directions and for a mole of the formula as it's written. A relative one has the largest as 100, and is null where symmetry forbids the line. Brackets give the direction of the field that is absorbed. Only the main shares of the kinetic energy are given.", "The values leave out spin–orbit coupling.", "The remaining notes are on the crystal's structure and ground state.", "The gap in r²SCAN is typically 20 to 30% too narrow, by our tests."], "values": {"infrared_active_lines": 27, "strongest_line_cm-1": 354, "its_intensity_km_per_mol": 1783, "total_intensity_km_per_mol": 7590, "highest_polar_longitudinal_frequency_cm-1": 787, "lines": [{"frequency_cm-1": 73, "symmetry": "Bg", "relative_intensity": null, "raman_active": true, "kinetic_energy": "Ga 48%, Zn 29%, O 16%"}, {"frequency_cm-1": 86, "symmetry": "Bg", "relative_intensity": null, "raman_active": true, "kinetic_energy": "Te 61%, Zn 17%, O 17%"}, {"frequency_cm-1": 92, "symmetry": "Bu (⊥ b)", "relative_intensity": 5, "raman_active": false, "kinetic_energy": "Zn 49%, Ga 26%, Te 18%"}, {"frequency_cm-1": 100, "symmetry": "Bg", "relative_intensity": null, "raman_active": true, "kinetic_energy": "Zn 54%, Te 22%, Ga 19%"}, {"frequency_cm-1": 103, "symmetry": "Bu (⊥ b)", "relative_intensity": 3, "raman_active": false, "kinetic_energy": "Zn 37%, Ga 24%, Te 19%"}, {"frequency_cm-1": 106, "symmetry": "Ag", "relative_intensity": null, "raman_active": true, "kinetic_energy": "Ga 56%, O 32%"}, {"frequency_cm-1": 129, "symmetry": "Ag", "relative_intensity": null, "raman_active": true, "kinetic_energy": "Ga 47%, Te 33%, O 15%"}, {"frequency_cm-1": 140, "symmetry": "Bg", "relative_intensity": null, "raman_active": true, "kinetic_energy": "Te 52%, O 30%"}, {"frequency_cm-1": 141, "symmetry": "Ag", "relative_intensity": null, "raman_active": true, "kinetic_energy": "Zn 51%, Ga 21%"}, {"frequency_cm-1": 157, "symmetry": "Au (∥ b)", "relative_intensity": 4, "raman_active": false, "kinetic_energy": "Zn 45%, Ga 37%"}, {"frequency_cm-1": 164, "symmetry": "Bu (⊥ b)", "relative_intensity": 3, "raman_active": false, "kinetic_energy": "Ga 42%, O 38%, Zn 17%"}, {"frequency_cm-1": 167, "symmetry": "Bg", "relative_intensity": null, "raman_active": true, "kinetic_energy": "Ga 42%, Zn 35%, O 20%"}, {"frequency_cm-1": 177, "symmetry": "Au (∥ b)", "relative_intensity": 3, "raman_active": false, "kinetic_energy": "Ga 46%, Te 39%"}, {"frequency_cm-1": 192, "symmetry": "Ag", "relative_intensity": null, "raman_active": true, "kinetic_energy": "O 54%, Ga 32%"}, {"frequency_cm-1": 193, "symmetry": "Bu (⊥ b)", "relative_intensity": 2, "raman_active": false, "kinetic_energy": "Te 35%, Zn 34%, O 30%"}, {"frequency_cm-1": 202, "symmetry": "Bg", "relative_intensity": null, "raman_active": true, "kinetic_energy": "O 87%"}, {"frequency_cm-1": 204, "symmetry": "Au (∥ b)", "relative_intensity": 5, "raman_active": false, "kinetic_energy": "O 88%"}, {"frequency_cm-1": 213, "symmetry": "Bu (⊥ b)", "relative_intensity": 27, "raman_active": false, "kinetic_energy": "O 75%, Ga 20%"}, {"frequency_cm-1": 216, "symmetry": "Ag", "relative_intensity": null, "raman_active": true, "kinetic_energy": "Ga 35%, O 33%, Te 28%"}, {"frequency_cm-1": 237, "symmetry": "Bg", "relative_intensity": null, "raman_active": true, "kinetic_energy": "Ga 42%, O 35%, Zn 19%"}, {"frequency_cm-1": 238, "symmetry": "Bu (⊥ b)", "relative_intensity": 11, "raman_active": false, "kinetic_energy": "Te 37%, O 31%, Ga 27%"}, {"frequency_cm-1": 243, "symmetry": "Au (∥ b)", "relative_intensity": 4, "raman_active": false, "kinetic_energy": "O 53%, Ga 47%"}, {"frequency_cm-1": 247, "symmetry": "Au (∥ b)", "relative_intensity": 7, "raman_active": false, "kinetic_energy": "Ga 41%, O 26%, Zn 22%"}, {"frequency_cm-1": 252, "symmetry": "Ag", "relative_intensity": null, "raman_active": true, "kinetic_energy": "Ga 42%, O 33%, Zn 24%"}, {"frequency_cm-1": 262, "symmetry": "Bg", "relative_intensity": null, "raman_active": true, "kinetic_energy": "Ga 36%, O 26%, Zn 23%"}, {"frequency_cm-1": 284, "symmetry": "Bg", "relative_intensity": null, "raman_active": true, "kinetic_energy": "O 79%"}, {"frequency_cm-1": 286, "symmetry": "Bu (⊥ b)", "relative_intensity": 12, "raman_active": false, "kinetic_energy": "O 86%"}, {"frequency_cm-1": 292, "symmetry": "Au (∥ b)", "relative_intensity": 0, "raman_active": false, "kinetic_energy": "O 56%, Ga 29%"}, {"frequency_cm-1": 293, "symmetry": "Ag", "relative_intensity": null, "raman_active": true, "kinetic_energy": "O 80%, Ga 18%"}, {"frequency_cm-1": 318, "symmetry": "Bu (⊥ b)", "relative_intensity": 5, "raman_active": false, "kinetic_energy": "O 49%, Zn 22%, Ga 20%"}, {"frequency_cm-1": 340, "symmetry": "Bg", "relative_intensity": null, "raman_active": true, "kinetic_energy": "O 58%, Ga 24%"}, {"frequency_cm-1": 354, "symmetry": "Bu (⊥ b)", "relative_intensity": 100, "raman_active": false, "kinetic_energy": "O 87%"}, {"frequency_cm-1": 367, "symmetry": "Ag", "relative_intensity": null, "raman_active": true, "kinetic_energy": "O 94%"}, {"frequency_cm-1": 383, "symmetry": "Au (∥ b)", "relative_intensity": 32, "raman_active": false, "kinetic_energy": "O 77%, Ga 19%"}, {"frequency_cm-1": 408, "symmetry": "Bg", "relative_intensity": null, "raman_active": true, "kinetic_energy": "O 94%"}, {"frequency_cm-1": 408, "symmetry": "Bu (⊥ b)", "relative_intensity": 42, "raman_active": false, "kinetic_energy": "O 72%, Ga 25%"}, {"frequency_cm-1": 427, "symmetry": "Ag", "relative_intensity": null, "raman_active": true, "kinetic_energy": "O 88%"}, {"frequency_cm-1": 430, "symmetry": "Au (∥ b)", "relative_intensity": 19, "raman_active": false, "kinetic_energy": "O 90%"}, {"frequency_cm-1": 448, "symmetry": "Bu (⊥ b)", "relative_intensity": 12, "raman_active": false, "kinetic_energy": "O 84%, Ga 15%"}, {"frequency_cm-1": 459, "symmetry": "Bg", "relative_intensity": null, "raman_active": true, "kinetic_energy": "O 67%, Ga 29%"}, {"frequency_cm-1": 480, "symmetry": "Bg", "relative_intensity": null, "raman_active": true, "kinetic_energy": "O 85%"}, {"frequency_cm-1": 481, "symmetry": "Ag", "relative_intensity": null, "raman_active": true, "kinetic_energy": "O 93%"}, {"frequency_cm-1": 496, "symmetry": "Au (∥ b)", "relative_intensity": 9, "raman_active": false, "kinetic_energy": "O 87%"}, {"frequency_cm-1": 531, "symmetry": "Au (∥ b)", "relative_intensity": 0, "raman_active": false, "kinetic_energy": "O 93%"}, {"frequency_cm-1": 545, "symmetry": "Ag", "relative_intensity": null, "raman_active": true, "kinetic_energy": "O 87%"}, {"frequency_cm-1": 596, "symmetry": "Bu (⊥ b)", "relative_intensity": 46, "raman_active": false, "kinetic_energy": "O 92%", "motion": "stretches Ga–O"}, {"frequency_cm-1": 603, "symmetry": "Bg", "relative_intensity": null, "raman_active": true, "kinetic_energy": "O 94%", "motion": "stretches Ga–O"}, {"frequency_cm-1": 608, "symmetry": "Au (∥ b)", "relative_intensity": 30, "raman_active": false, "kinetic_energy": "O 92%", "motion": "stretches Ga–O"}, {"frequency_cm-1": 632, "symmetry": "Ag", "relative_intensity": null, "raman_active": true, "kinetic_energy": "O 91%", "motion": "stretches Ga–O"}, {"frequency_cm-1": 655, "symmetry": "Bg", "relative_intensity": null, "raman_active": true, "kinetic_energy": "O 91%", "motion": "stretches Ga–O"}, {"frequency_cm-1": 688, "symmetry": "Bu (⊥ b)", "relative_intensity": 15, "raman_active": false, "kinetic_energy": "O 96%", "motion": "stretches Ga–O"}, {"frequency_cm-1": 700, "symmetry": "Ag", "relative_intensity": null, "raman_active": true, "kinetic_energy": "O 95%", "motion": "stretches Ga–O"}, {"frequency_cm-1": 715, "symmetry": "Au (∥ b)", "relative_intensity": 0, "raman_active": false, "kinetic_energy": "O 94%", "motion": "stretches Ga–O"}, {"frequency_cm-1": 716, "symmetry": "Bu (⊥ b)", "relative_intensity": 27, "raman_active": false, "kinetic_energy": "O 88%", "motion": "stretches Ga–O"}, {"frequency_cm-1": 727, "symmetry": "Ag", "relative_intensity": null, "raman_active": true, "kinetic_energy": "O 92%", "motion": "stretches Ga–O"}, {"frequency_cm-1": 774, "symmetry": "Au (∥ b)", "relative_intensity": 2, "raman_active": false, "kinetic_energy": "O 97%", "motion": "stretches Ga–O"}, {"frequency_cm-1": 779, "symmetry": "Bg", "relative_intensity": null, "raman_active": true, "kinetic_energy": "O 96%", "motion": "stretches Ga–O"}]}, "structure": {"cell": {"a": 10.358, "b": 8.612, "c": 5.555, "beta": 103.03}, "sites": [["Zn", "4e", 0, 0.0953, 0.25], ["Ga", "8f", 0.211, 0.4021, 0.2617], ["Te", "4e", 0, 0.7188, 0.25], ["O", "8f", 0.1011, 0.1081, 0.6454], ["O", "8f", 0.1172, 0.235, 0.1015], ["O", "8f", 0.1638, 0.4317, 0.5545]], "relaxed_in": "r²SCAN", "starting_structure": "a calculated one from the Alexandria database"}, "ground_state": {"method": "r²SCAN", "program": "dft", "energy_above_hull_meV_per_atom": 72, "magnetic_order": "none"}, "notes_on_the_results": {"notes": ["The Born charges, as means over directions and each element's atoms, are 2.35 for Zn, 3.06 for Ga, 4.83 for Te and −2.22 for O. A line's dipole needn't follow from the mean Born charges, since their principal values run from 1.73 to 2.71 for Zn and from −3.33 to −1.24 for O."]}, "run_times": {"this_property": ["r²SCAN DFPT Γ-point phonons, permittivity and Born charges with their ground state (20 atoms, 48 k-points, further k-points of its own for the field's response): 66 s on 16 vCPUs (Intel Xeon)."]}}